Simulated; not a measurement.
{"formula": "TiTeSe4", "space_group": "Imma", "property": "band gap under pressure", "method": {"name": "r²SCAN+rVV10, from cells of slightly less and more volume with the shape and atoms relaxed, at 0 K", "program": "dft", "known_error": "In our tests of r²SCAN on nine mostly stiff crystals without moments, the gap's dE/d ln V was on average 1.0 eV from the measured one and its dE/dP 7 meV per GPa, though a soft crystal's error per GPa can be many times that."}, "notes": ["The slopes leave out spin–orbit coupling, which can change them."], "caution": "The crystal's structure or ground state is in some doubt; see the notes after the results.", "structure": {"cell": {"a": 7.315, "b": 7.739, "c": 10.918}, "sites": [["Ti", "4c", 0.25, 0.25, 0.25], ["Te", "4a", 0, 0, 0], ["Se", "8h", 0, 0.0144, 0.2514], ["Se", "8i", 0.2292, 0.25, 0.4861]], "relaxed_in": "r²SCAN+rVV10", "starting_structure": "a calculated one from the Alexandria database"}, "values": {"gap_slope_with_pressure_meV_per_GPa": -80.3, "gap_slope_with_log_volume_eV": 3.0, "least_direct_gap_slope_with_log_volume_eV": 2.82, "hydrostatic_bulk_modulus_GPa": 37.4}, "ground_state": {"method": "r²SCAN+rVV10", "program": "dft", "energy_above_hull_meV_per_atom": 25, "band_gap_eV": 0.16, "band_gap_with_spin_orbit_eV": 0.15, "magnetic_order": "none"}, "notes_on_the_results": {"notes": ["With 1% less and more volume (steps of 0.01 in ln V), and the shape and atoms relaxed, the pressure changes by +0.38 and −0.37 GPa, which is a bulk modulus of 37.4 GPa. Each 1% of volume changes a by 0.27%, b by 0.45% and c by 0.29%.", "The r²SCAN+rVV10 gap changes by −30 meV when squeezed and by +30 meV when stretched, so dE/d ln V is 3.00 eV and dE/dP is −80.3 meV per GPa.", "The least direct gap changes by −29 meV when squeezed and by +28 meV when stretched, so its dE/d ln V is 2.82 eV and its dE/dP is −75.4 meV per GPa.", "The remaining notes are on the crystal's structure and ground state.", "In r²SCAN+rVV10, a gap as narrow as this crystal's is often half the real one, or less."]}, "run_times": {"this_property": ["r²SCAN+rVV10 relaxation in a fixed cell, 6 runs (12 atoms, 5×5×5 k-mesh): from 11 s (1 step) to 31 s (4 steps) on 16 vCPUs (Intel Xeon), summing to 2.0 min.", "r²SCAN+rVV10 single point with band energies, 3 runs (12 atoms, 72 k-points, bands at 73 k-points): 7 to 21 s each on 16 vCPUs, summing to 43 s.", "Together these used 43 vCPU-minutes."]}}